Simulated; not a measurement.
{"formula": "Pd5Cu2Ga", "space_group": "Pbam", "property": "Bader charges", "method": {"name": "r²SCAN, with Bader's analysis of the density", "program": "our DFT code", "known_error": "In our tests on over 100 crystals, our DFT code's and VASP's mean charges of an element differed by 0.01 e in the median, and by about 0.3 e at most, in perchlorates, where our DFT code's match a calculation with all the electrons."}, "notes": ["Sites are numbered by element in the order of the structure's list, and are given only where an element's atoms differ by 0.05 e or more.", "A Bader charge is not an oxidation state: in a salt it's usually smaller, and in an alloy it also counts how the atoms share the space.", "Our own script averages the atoms' charges, and gives any maximum of the density on a bond between two like atoms of a non-metal or metalloid to those atoms.", "Electrons between the atoms, as in an electride, count as an atom's unless the density has a maximum there."], "values": {"mean_charges_e": {"Pd": -0.25, "Cu": 0.27, "Ga": 0.72}, "charges_of_unlike_sites_e": {"Pd1": -0.25, "Pd2": -0.22, "Pd3": -0.29}, "mean_basin_volumes_Å3": {"Pd": 15.7, "Cu": 11.1, "Ga": 10.9}}, "structure": {"cell": {"a": 5.309, "b": 10.32, "c": 4.073}, "sites": [["Pd", "2a", 0, 0, 0], ["Pd", "4g", 0.0988, 0.2624, 0], ["Pd", "4h", 0.1796, 0.611, 0.5], ["Cu", "4h", 0.1709, 0.8656, 0.5], ["Ga", "2c", 0, 0.5, 0]], "relaxed_in": "r²SCAN", "starting_structure": "a calculated one from the Alexandria database"}, "ground_state": {"method": "r²SCAN", "program": "our DFT code", "energy_above_hull_meV_per_atom": 5, "magnetic_order": "none"}, "run_times": {"this_property": ["Our DFT code, r²SCAN single point with Bader charges (16 atoms, 378 k-points): 17 s on 16 vCPUs (AMD EPYC)."]}}